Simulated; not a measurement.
{"formula": "SrMg2Rh2B", "space_group": "P4/mmm", "property": "relaxed structure and formation energy", "method": {"name": "r²SCAN", "program": "dft", "known_error": "On alloys and other crystals with few anions or none in our tests, it missed measured formation enthalpies by 0.05 eV per atom and volumes by 1.5% on average. Its competing phases and elements may have used any of our builds. Put on one zero, their energies agreed within 0.13 meV per atom in nine of ten, but about one magnetic run in fifty ended in another state."}, "notes": ["A learned potential took the relaxation's first steps, and DFT finished it. No distortion of lower symmetry was looked for, except any that an order of spins or orbitals brings, so the crystal may be unstable against one.", "The hull is built from a list of measured and predicted phases of these elements, in the same method. Most of those were relaxed by a learned potential and then loosely by DFT, which in a few left the potential's cell as it was.", "In our tests the cohesive energies of 22 transition metals missed by 0.4 eV per atom on average, and a compound carries its elements' errors in proportion.", "The states at the Fermi level are averaged over about 0.1 eV.", "Our list of phases has no other structure of this formula, so none was compared."], "values": {"formation_energy_eV_per_atom": -0.419, "energy_above_hull_meV_per_atom": 67, "cohesive_energy_eV_per_atom": 4.13, "band_gap_eV": 0.0, "states_at_fermi_level_per_eV_per_atom": 0.45, "unenhanced_sommerfeld_coefficient_mJ_per_K2_per_mol_of_atoms": 1.06, "density_g_per_cm3": 5.22, "volume_Å3_per_atom": 18.71, "magnetic_order": "none", "dimensions_of_bonding": 3, "is_polar": false, "nearest_neighbours_Å": {"Rh–B": 2.11, "Mg–Rh": 2.61, "Sr–B": 3.15}, "neighbours": {"Sr": "2 B at 3.15 Å and 8 Mg at 3.39 Å", "Mg": "4 Rh at 2.61 Å, 2 Mg at 3.09 and 3.21 Å, 4 B at 3.36 Å and 4 Sr at 3.39 Å", "Rh": "2 B at 2.11 Å (180° apart), 4 Mg at 2.61 Å and 4 Rh at 2.99 Å", "B": "4 Rh at 2.11 Å and 2 Sr at 3.15 Å [BRh₄Sr₂ octahedron, uneven bonds]"}, "shortest_distances_of_other_pairs_Å": {"Sr–Rh": 3.79}, "lowest_mixture_of_other_formulas": [{"formula": "SrRh2B2", "space_group": "Fddd", "share_of_atoms": 0.417, "formation_energy_eV_per_atom": -0.646, "structure_is_from": "the Materials Project"}, {"formula": "SrMg2Rh", "space_group": "Cmcm", "share_of_atoms": 0.333, "formation_energy_eV_per_atom": -0.328, "structure_is_from": "OQMD"}, {"formula": "Mg2Rh", "space_group": "I4/mmm", "share_of_atoms": 0.25, "formation_energy_eV_per_atom": -0.429, "structure_is_from": "the Materials Project"}], "energy_above_that_mixture_meV_per_atom": 67}, "structure": {"cell": {"a": 4.222, "c": 6.297}, "sites": [["Sr", "1a", 0, 0, 0], ["Mg", "2h", 0.5, 0.5, 0.255], ["Rh", "2e", 0, 0.5, 0.5], ["B", "1b", 0, 0, 0.5]], "relaxed_in": "r²SCAN", "before_relaxation": {"source": "a calculated one from the Alexandria database", "space_group": "P4/mmm", "cell": {"a": 4.249, "c": 6.299}, "sites": [["Sr", "1a", 0, 0, 0], ["Mg", "2h", 0.5, 0.5, 0.252], ["Rh", "2e", 0, 0.5, 0.5], ["B", "1b", 0, 0, 0.5]]}}, "notes_on_the_results": {"notes": ["The formation energy is relative to fcc Sr (ferromagnetic in r²SCAN, unlike the real metal; the moments lower that metal by about 8 meV per Sr atom), hcp Mg, fcc Rh and α-rhombohedral B.", "No lower state came from starting with parallel spins."]}, "run_times": {"relaxation_and_ground_state": ["The learned potential PET-MAD, first guess at the structure, which DFT may not use (6 atoms): 13 s on 4 vCPUs (AMD EPYC).", "r²SCAN single point, 5 runs (6 atoms): from 5 s (294 k-points, light settings) to 10 s (810 k-points) on 4 vCPUs (AMD EPYC), summing to 39 s.", "r²SCAN relaxation (6 atoms, 360 k-points, 5 steps): 12 s on 4 vCPUs (AMD EPYC).", "r²SCAN single point with band energies (6 atoms, 392 k-points, bands at 186 k-points): 10 s on 4 vCPUs (AMD EPYC).", "Together these used 4.9 vCPU-minutes."]}}